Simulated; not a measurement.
{"formula": "AsS2", "space_group": "P-1", "property": "surface energy and band edges", "of": {"face": "(-1 1 1)", "termination": "AsS, with S at 0.14 Å beneath it as cut"}, "method": {"name": "r²SCAN+rVV10 on a slab, with HSE06 for the band edges that are marked so", "program": "dft", "known_error": "In our tests on ten faces, ionisation energies were on average 0.4 eV off in HSE06 and 0.8 in r²SCAN, and up to 1.1 and 1.7 too low (MgO), and seven faces' affinities 0.3 and 0.4 eV off on average, and up to 0.9 and 1.2; the surface energy is untested."}, "notes": ["Layers, chains or molecules can stay where the learned potential left them, with forces under the limit, so the outer atoms' moves are unsure.", "The cut breaks 3.8 As–S (2.37 Å) bonds per nm², for the two new faces together.", "The slab is bare and stoichiometric. A learned potential (PET-OMat) chose its cut and starting positions, from which r²SCAN+rVV10 relaxed it, with its middle held. A reconstruction may have been missed.", "The remaining notes are on the crystal's structure and ground state.", "The gap in r²SCAN+rVV10 is typically 20 to 30% too narrow, by our tests."], "caution": "The crystal's structure or ground state is in some doubt; see the notes after the results.", "values": {"surface_energy_J_per_m2": 0.22, "ionisation_energy_eV": 5.62, "electron_affinity_eV": 3.93, "ionisation_energy_hse06_eV": 5.94, "electron_affinity_hse06_eV": 3.62, "gap_at_face_eV": 1.69, "tensile_surface_stress_averaged_over_directions_N_per_m": 0.0, "outer_atoms_move_out_from_slab_middle_A": {"As": -0.38, "S": 0.04}}, "structure": {"cell": {"a": 3.878, "b": 5.65, "c": 7.351, "alpha": 68.69, "beta": 75.16, "gamma": 83.05}, "sites": [["As", "2i", 0.2328, 0.427, 0.2235], ["S", "2i", 0.2674, 0.7641, 0.9393], ["S", "2i", 0.4727, 0.3548, 0.6394]], "relaxed_in": "r²SCAN+rVV10", "starting_structure": "a calculated one from the Alexandria database", "slab": {"atoms": 42, "thickness_A": 19.3, "surface_cell": {"a": 7.47, "b": 7.23, "gamma": 77.0}}}, "ground_state": {"method": "r²SCAN+rVV10", "program": "dft", "energy_above_hull_meV_per_atom": 78, "magnetic_order": "none"}, "notes_on_the_results": {"notes": ["The remaining notes are on the crystal's structure and ground state.", "Another structure of this formula, one from OQMD in space group C2, whose strongest bonds, judged by their lengths, form layers, lies 62 meV per atom below the crystal.", "Another structure of this formula, one from the Materials Project in space group P2_1, lies 59 meV per atom below the crystal."]}, "run_times": {"this_property": ["The learned potential PET-OMat, first guess at the structure, which DFT may not use (6 atoms): 10 s on 4 vCPUs (AMD EPYC).", "The learned potential PET-OMat, screening and relaxations of candidate slabs, 3 runs (at most 128 atoms): from 42 s (1 face) to 2.2 min (14 faces) on 16 vCPUs, summing to 3.9 min.", "r²SCAN+rVV10 relaxation in a fixed cell, 5 runs (cell with vacuum): from 9 s (24 atoms, 15 k-points, 2 steps) to 71 s (30 atoms, 9 k-points, 11 steps) on 16 vCPUs, summing to 2.8 min.", "r²SCAN+rVV10 single point, 5 runs (cell with vacuum): from 11 s (18 atoms, 18 k-points) to 21 s (42 atoms, 9 k-points) on 16 vCPUs (Intel Xeon), summing to 76 s.", "r²SCAN+rVV10 single point, 5 runs: from 10 s (6 atoms, 90 k-points) to 31 s (30 atoms, 4 k-points, cell with vacuum) on 4 vCPUs (Intel Xeon), summing to 85 s.", "r²SCAN+rVV10 single point with band energies, 2 runs (cell with vacuum): 15 s (42 atoms, 9 k-points, bands at 20 k-points) and 31 s (24 atoms, 18 k-points, bands at 35 k-points) on 16 vCPUs.", "r²SCAN+rVV10 single point with band energies (6 atoms, 72 k-points, bands at 1 k-point): 7 s on 4 vCPUs (Intel Xeon).", "HSE06 single point with band energies (6 atoms, 72 k-points, bands at 8 k-points): 16 s on 16 vCPUs (Intel Xeon).", "HSE06 single point, 2 runs (cell with vacuum): 20 s (18 atoms, 8 k-points) and 32 s (30 atoms, 4 k-points) on 16 vCPUs (Intel Xeon).", "Together these used 2.8 vCPU-hours.", "These runs were for 3 cuts of its faces together."]}}